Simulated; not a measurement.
{"material": "amorphous Hf₄₀Y₂₈Ta₂₇La₅ oxide", "nominal_atomic_percent": {"Hf": 13.47, "La": 1.68, "O": 66.33, "Ta": 9.09, "Y": 9.43}, "how_its_cells_were_made": "The learned potential PET-MAD-S 1.6 cooled 6 melts of about 99 atoms (starting temperature 4200 to 4500 K) at 93 to 99 K/ps, with its pressure corrected to DFT's, to 45% of their starting temperature, and then to 300 K in a few ps. VASP, in r²SCAN+rVV10 without spin, then relaxed each glass's atoms and volume at 0 K. Springs kept the hot anions from pairing. So fast a quench leaves more disorder than a real glass has, and the composition may really crystallise or unmix.", "cell": "Number 1 of 6. One cell's values scatter about the glass's.", "atoms_in_the_cell": {"Hf": 13, "La": 2, "O": 65, "Ta": 9, "Y": 9}, "structure": {"method": "A learned potential's quench, last relaxed in r²SCAN+rVV10 by our DFT code.", "cubic_cell_side_angstrom": 10.743, "positions_angstrom": {"Hf": [[7.36, 10.38, 4.84], [1.45, 1.65, 3.9], [9.62, 3.34, 8.83], [2.05, 6.87, 0.4], [4.01, 3.46, 5.33], [4.46, 1.15, 2.45], [1.22, 10.38, 1.03], [1.58, 5.02, 3.95], [6.8, 2.03, 10.59], [7.06, 2.74, 3.67], [10.32, 6.56, 6.07], [1.82, 8.86, 8.54], [4.83, 4.89, 2.19]], "La": [[6.75, 5.22, 7.04], [8.91, 10.57, 8.21]], "O": [[5.97, 3.01, 5.52], [5.37, 10.52, 5.9], [3.36, 10.4, 7.99], [8.51, 1.88, 9.54], [7.7, 0.74, 6.46], [0.44, 10.48, 3.74], [5.92, 6.06, 4.93], [8.28, 3.47, 7.26], [3.79, 1.87, 6.83], [10.67, 4.66, 7.35], [1.61, 3.35, 2.82], [6.29, 0.48, 9.22], [4.04, 8.5, 4.03], [0.79, 8.2, 10.24], [8.6, 4.8, 9.99], [5.5, 7.49, 7.31], [0.85, 5.53, 10.18], [10.38, 2.07, 7.33], [8.62, 6.8, 1.22], [6.79, 8.5, 5.02], [10.68, 1.27, 1.55], [1.93, 0.05, 10.0], [3.44, 4.11, 0.87], [0.51, 2.63, 9.71], [7.75, 0.28, 0.88], [2.0, 3.34, 5.27], [3.31, 8.41, 10.05], [3.07, 7.37, 7.82], [6.89, 5.15, 2.7], [5.69, 5.66, 9.19], [0.5, 10.15, 7.67], [2.47, 0.81, 2.09], [1.58, 0.74, 5.84], [4.99, 3.08, 3.08], [1.17, 6.22, 2.24], [3.52, 1.21, 4.34], [2.44, 9.15, 5.96], [1.81, 6.09, 5.74], [0.49, 7.4, 7.73], [8.86, 6.8, 4.24], [10.49, 4.93, 4.82], [6.11, 0.77, 3.55], [8.28, 3.79, 4.76], [8.72, 6.51, 7.26], [3.64, 5.15, 3.93], [4.78, 10.02, 1.54], [7.71, 2.82, 1.64], [8.37, 9.4, 3.03], [4.88, 1.63, 0.5], [3.01, 3.38, 8.97], [0.34, 8.02, 4.78], [3.39, 5.89, 9.74], [6.1, 7.76, 2.3], [5.78, 8.51, 10.04], [5.84, 3.11, 9.0], [3.91, 6.64, 1.5], [9.36, 9.75, 5.83], [5.97, 4.23, 0.54], [4.09, 4.86, 6.74], [8.65, 8.69, 9.57], [8.45, 1.16, 3.73], [9.85, 4.35, 1.68], [2.24, 8.7, 1.77], [10.43, 2.18, 4.64], [10.12, 9.53, 1.33]], "Ta": [[4.75, 7.31, 8.98], [4.45, 4.19, 9.9], [9.11, 0.33, 2.17], [0.46, 9.8, 5.55], [7.04, 7.08, 3.89], [8.22, 4.84, 1.16], [4.15, 8.4, 2.25], [9.79, 3.38, 5.85], [3.55, 0.03, 6.03]], "Y": [[10.23, 7.79, 2.76], [7.5, 8.76, 0.64], [1.69, 1.53, 8.16], [4.44, 10.45, 10.03], [2.05, 5.29, 7.87], [6.02, 1.68, 7.31], [9.75, 6.88, 9.34], [3.86, 7.05, 5.73], [1.06, 3.65, 0.76]]}}, "density": {"method": "The volume that VASP's r²SCAN+rVV10 gave after the learned potential's quench.", "known_error": "It was 4% from the measured density (root mean square) in 45 oxide glasses and dense films.", "g_per_cm3": 8.13}, "thermal_conductivity": {"method": "Calculated by the harmonic theory of Allen and Feldman, in r²SCAN+rVV10 without spin, by our plane-wave PAW DFT code. That relaxed the cell's atoms again at its volume, to 0.003 eV/Å, and found its force constants by perturbation theory, at 500 eV and Γ. They were interpolated to 4×4×4 wavevectors, with the long-ranged forces of the Born charges. A mode's diffusivity sums its couplings to the others by the heat flux, and we gave that sum's delta function a Gaussian's standard deviation of 1.1 meV, which is four spacings of the lower half of the modes. The modes have Bose–Einstein statistics, and the structure is frozen at every temperature. Anharmonicity, the long free paths of sound waves, any electrons' heat and a film's interfaces are left out.", "known_error": "It usually reads low, and it failed its check on films. For about 55 bulk oxide glasses at room temperature, it gave a median 0.8 of the measured value, and 0.65 to 1.1 for eight in ten. About a quarter of those were measured as diffusivities, which we multiplied by our own heat capacities. For 19 oxide and nitride films the median was 0.8 too, but that range was 0.5 to 1.6, and it predicted the changes between one laboratory's films no better than assuming none. In–Zn and In–Ga–Zn oxides read 0.45 to 0.75, and no oxide of Hf or Zr could be checked. Other temperatures are nearly unchecked, and the cold values can be much lower still, as Si₃N₄'s was at 100 K.", "cautions": ["Some of these results are doubtful; see the notes after them."], "at_300_k_w_per_m_k": 0.829, "along_x_y_and_z_at_300_k_w_per_m_k": [0.848, 0.793, 0.847], "by_temperature_w_per_m_k": {"100 K": 0.418, "150 K": 0.573, "200 K": 0.688, "250 K": 0.771, "300 K": 0.829, "400 K": 0.902, "500 K": 0.942, "600 K": 0.966}, "notes_on_the_results": {"cautions": ["In this cell, some interpolated modes away from Γ are imaginary, and are left out."]}}, "dielectric_response": {"method": "Perturbation theory in r²SCAN+rVV10 by our DFT code, on a shifted 2×2×2 mesh, with the ions' part from the harmonic modes at Γ. One soft mode can dominate that part in a cell.", "known_error": "These weren't themselves checked against measurements. In 356 oxide cells both constants were a median 2% above those of a method in VASP, whose static constant erred by about 25% against measured oxides. That one was 1.6 to 1.8 times too high for five of nine films with much La or Zr, and only 0.4 to 0.6 of the four highest measured constants, those of Nb₂O₅, SrTa₂O₆, LaLuO₃ and a bismuth borate.", "electronic_dielectric_constant": 4.39, "static_dielectric_constant": 21.0, "mean_born_charges_e": {"Hf": 5.06, "La": 4.37, "O": -2.45, "Ta": 5.47, "Y": 3.95}}, "run_times": ["r²SCAN+rVV10 relaxation, perturbation theory with a field and Allen–Feldman sums in our DFT code (98 atoms): 744 s on 16 vCPUs (AMD EPYC)."]}